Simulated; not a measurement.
{"formula": "CsAuC2", "space_group": "P4/mmm", "property": "relaxed structure and formation energy", "method": {"name": "r²SCAN", "program": "dft", "known_error": "On alloys and other crystals with few anions or none in our tests, it missed measured formation enthalpies by 0.05 eV per atom and volumes by 1.5% on average. Its competing phases and elements may have used any of our builds. Put on one zero, their energies agreed within 0.13 meV per atom in nine of ten, but about one magnetic run in fifty ended in another state."}, "notes": ["A learned potential took the relaxation's first steps, and DFT finished it. No distortion of lower symmetry was looked for, except any that an order of spins or orbitals brings, so the crystal may be unstable against one.", "The values with spin–orbit coupling rest on a further run, with no atom moved. All the others leave it out.", "The hull is built from a list of measured and predicted phases of these elements, in the same method. Most of those were relaxed by a learned potential and then loosely by DFT, which in a few left the potential's cell as it was.", "In our tests the cohesive energies of 22 transition metals missed by 0.4 eV per atom on average, and a compound carries its elements' errors in proportion.", "The formation energy is relative to bcc Cs, fcc Au and graphite.", "Our list of phases has no other structure of this formula, so none was compared.", "In an intermetallic compound, boride, carbide or silicide of a transition metal, the gap in r²SCAN can be too wide as well as too narrow.", "With spin–orbit coupling a gap in r²SCAN is usually too narrow, so it needn't be nearer the real one than the gap without."], "structure": {"cell": {"a": 4.787, "c": 5.191}, "sites": [["Cs", "1a", 0, 0, 0], ["Au", "1d", 0.5, 0.5, 0.5], ["C", "2h", 0.5, 0.5, 0.1194]], "relaxed_in": "r²SCAN", "before_relaxation": {"source": "a calculated one from the Materials Project", "space_group": "P4/mmm", "cell": {"a": 4.889, "c": 5.244}, "sites": [["Cs", "1a", 0, 0, 0], ["Au", "1d", 0.5, 0.5, 0.5], ["C", "2h", 0.5, 0.5, 0.1189]]}}, "values": {"formation_energy_eV_per_atom": 0.117, "energy_above_hull_meV_per_atom": 314, "cohesive_energy_eV_per_atom": 4.72, "band_gap_eV": 2.07, "gap_is_direct": true, "least_direct_gap_eV": 2.07, "density_g_per_cm3": 4.94, "volume_Å3_per_atom": 29.74, "magnetic_order": "none", "formation_energy_with_spin_orbit_eV_per_atom": 0.116, "band_gap_with_spin_orbit_eV": 1.71, "least_direct_gap_with_spin_orbit_eV": 1.74, "dimensions_of_bonding": 3, "is_polar": false, "nearest_neighbours_Å": {"C–C": 1.24, "Au–C": 1.98, "Cs–C": 3.44}, "neighbours": {"Cs": "8 C at 3.44 Å", "Au": "2 C at 1.98 Å (180° apart)", "C": "1 C at 1.24 Å, 1 Au at 1.98 Å (C–C–Au 180°) and 4 Cs at 3.44 Å"}, "lowest_mixture_of_other_formulas": [{"formula": "CsC8", "space_group": "Fddd", "share_of_atoms": 0.562, "formation_energy_eV_per_atom": -0.08, "structure_is_by_analogy": true}, {"formula": "CsAu", "space_group": "Cmcm", "share_of_atoms": 0.281, "formation_energy_eV_per_atom": -0.366, "structure_is_from": "Alexandria"}, {"formula": "Cs3Au7", "space_group": "Cmmm", "share_of_atoms": 0.156, "formation_energy_eV_per_atom": -0.313, "structure_is_by_analogy": true}], "energy_above_that_mixture_meV_per_atom": 314}, "notes_on_the_results": {"notes": ["The CsAu in the mixture lies 6 meV per atom below a measured form, which is in space group Pm-3m (COD 1517937).", "The relaxed crystal is itself among the listed phases, one from the Materials Project, and the Materials Project or the COD lists a sample in its space group.", "No moments survive from a start with parallel spins.", "The band gap is direct, at A. The valence bands are as high at Z, to within 0.01 eV."]}, "run_times": {"relaxation_and_ground_state": ["r²SCAN single point, 3 runs (4 atoms): from 5 s (5×5×5 k-mesh, spin-polarised) to 10 s (48 k-points) on 4 vCPUs (Intel Xeon), summing to 20 s.", "r²SCAN relaxation (4 atoms, 5×5×5 k-mesh, 4 steps): 5 s on 4 vCPUs (Intel Xeon).", "r²SCAN single point with band energies, 2 runs (4 atoms, 5×5×5 k-mesh): 4 s (bands at 20 k-points) and 6 s (bands at 59 k-points) on 4 vCPUs (Intel Xeon).", "r²SCAN+SOC single point with band energies (4 atoms, 48 k-points, bands at 10 k-points): 6 s on 4 vCPUs (Intel Xeon).", "r²SCAN+SOC single point with band energies (4 atoms, 48 k-points, with a search for the band edges over many further k-points): 12 s on 16 vCPUs (Intel Xeon).", "Together these used 5.9 vCPU-minutes."]}}